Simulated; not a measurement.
{"formula": "ScNi", "space_group": "Pm-3m", "property": "optical response and colour of a metal", "method": {"name": "r²SCAN", "program": "dft", "known_error": "In our tests on 21 metals, its reflectance near 633 nm missed the measured one by 4 percentage points in the median, but by 19 to 28 in copper, TiN and AuAl₂, and in an earlier test by 38 in VN."}, "notes": ["The spectrum is that of independent particles, without local fields or spin–orbit coupling. The free electrons' damping isn't calculated, but taken as 0.1 eV. The transitions between bands are smeared by 0.1 eV, and their lifetimes, which would smooth peaks and dips, are left out.", "A reflectance is a flat surface's at normal incidence, and the colour is that of its mirror reflection in daylight. They and ε are means over polarisations. The film is free-standing and has that mean ε, and the sunlight is AM1.5G. The sphere is far smaller than the wavelength, and a value for a range is a mean over photon energy. The dip is the lowest clear local minimum from 390 to 750 nm, and its place is only rough.", "The lowest plasmon is taken as the first energy at which ε₁ rises through zero with an ε₂ under 2, or under 5 if that zero is sharp. The strongest peak of energy loss can lie far higher. Over 8 eV ε₁ often grazes zero, so the plasmon can be many eV wide, and another zero could have counted. Its energy hasn't been tested against measurement."], "values": {"unscreened_plasma_energy_of_free_electrons_eV": 6.59, "lowest_plasmon_eV": 13.39, "interband_onset_eV": null, "reflectance_percent": {"450 nm": 35, "550 nm": 31, "633 nm": 39, "650 nm": 42}, "permittivity_at_633_nm": {"ε1": -0.97, "ε2": 6.5}, "dip_in_reflectance": {"wavelength_nm": 550, "reflectance_percent": 31}, "interband_ε2": {"0.5 eV": 4.5, "0.75 eV": 15, "1 eV": 14, "1.25 eV": 7.9, "1.5 eV": 6.8, "2 eV": 6.0, "3 eV": 12, "5 eV": 11}, "plasmonic_quality_−ε1/ε2_at_633_nm": 0.15, "colour_CIELAB": {"L*": 64, "a*": 7, "b*": -4, "C*": 8}, "sunlight_absorbed_by_an_opaque_piece_percent": 41, "daylight_through_a_10_nm_film_percent": 50, "absorption_of_a_small_sphere_in_water_um2_per_um3": {"400 to 700 nm": 20, "700 to 1350 nm": 9.1}, "mean_interband_ε2_from_800_to_2500_nm": 11}, "structure": {"cell": {"a": 3.146}, "sites": [["Sc", "1a", 0, 0, 0], ["Ni", "1b", 0.5, 0.5, 0.5]], "relaxed_in": "r²SCAN", "starting_structure": "a measured one from the Crystallography Open Database"}, "ground_state": {"method": "r²SCAN", "program": "dft", "energy_above_hull_meV_per_atom": 0, "magnetic_order": "none"}, "notes_on_the_results": {"notes": ["The mean ε₁ first rises through zero at 2.03 eV, but with an ε₂ of 6.6 that is too damped to count as a plasmon. The lowest zero that is sharp, or has little loss, is the plasmon at 13.39 eV.", "Up to 8 eV, the mean ε₂ of the transitions between bands has local peaks of 16 at 0.8 eV, 14 at 3.6 eV, 13 at 4.8 eV and 5.7 at 7.1 eV. It is already over 1 at 0.3 eV, the lowest energy that is looked at, so no onset is given. A clear window, in which it stays under 1 just above the plasmon, is looked for only where the plasmon lies under 5 eV.", "Between 0.5 and 5 eV, a small sphere of it in water absorbs with its most prominent peak at 1.83 eV, where its cross-section for each volume is 31 μm² per μm³ and ε is −3.1 + 6.3i. By 5 eV that cross-section has risen further, to 48. The sphere's plasmon needs ε₁ near −3.5 and a small ε₂."]}, "run_times": {"this_property": ["r²SCAN single point with independent-particle optics (2 atoms, 2,048 k-points, 21 empty bands): 9 s on 4 vCPUs (AMD EPYC)."]}}